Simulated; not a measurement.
{"formula": "CaRh3Zn2", "space_group": "P6/mmm", "property": "optical response and colour of a metal", "method": {"name": "r²SCAN", "program": "dft", "known_error": "In our tests on 21 metals, its reflectance near 633 nm missed the measured one by 4 percentage points in the median, but by 19 to 28 in copper, TiN and AuAl₂, and in an earlier test by 38 in VN."}, "notes": ["The spectrum is that of independent particles, without local fields or spin–orbit coupling. The free electrons' damping isn't calculated, but taken as 0.1 eV. The transitions between bands are smeared by 0.1 eV, and their lifetimes, which would smooth peaks and dips, are left out.", "A reflectance is a flat surface's at normal incidence, and the colour is that of its mirror reflection in daylight. They and ε are means over polarisations. The film is free-standing and has that mean ε, and the sunlight is AM1.5G. The sphere is far smaller than the wavelength, and a value for a range is a mean over photon energy.", "The lowest plasmon is taken as the first energy at which ε₁ rises through zero with an ε₂ under 2, or under 5 if that zero is sharp. The strongest peak of energy loss can lie far higher. Over 8 eV ε₁ often grazes zero, so the plasmon can be many eV wide, and another zero could have counted. Its energy hasn't been tested against measurement."], "values": {"unscreened_plasma_energy_of_free_electrons_eV": 3.85, "least_unscreened_plasma_energy_over_polarisations_eV": 3.7, "polarisation_of_plasmon_and_onset": "none, as they are those of the mean ε", "lowest_plasmon_eV": 12.05, "interband_onset_eV": null, "reflectance_percent": {"450 nm": 60, "550 nm": 68, "633 nm": 70, "650 nm": 70}, "permittivity_at_633_nm": {"ε1": -16, "ε2": 21}, "interband_ε2": {"0.5 eV": 45, "0.75 eV": 93, "1 eV": 74, "1.25 eV": 42, "1.5 eV": 30, "2 eV": 19, "3 eV": 6.7, "5 eV": 5.8}, "plasmonic_quality_−ε1/ε2_at_633_nm": 0.75, "colour_CIELAB": {"L*": 86, "a*": -1, "b*": 7, "C*": 7}, "sunlight_absorbed_by_an_opaque_piece_percent": 31, "daylight_through_a_10_nm_film_percent": 26, "width_of_hyperbolic_range_eV": 0.0, "absorption_of_a_small_sphere_in_water_um2_per_um3": {"400 to 700 nm": 23, "700 to 1350 nm": 3.3}, "mean_interband_ε2_from_800_to_2500_nm": 61}, "structure": {"cell": {"a": 5.404, "c": 3.984}, "sites": [["Ca", "1a", 0, 0, 0], ["Rh", "3g", 0.5, 0, 0.5], ["Zn", "2c", "1/3", "2/3", 0]], "relaxed_in": "r²SCAN", "starting_structure": "a calculated one from the Open Quantum Materials Database"}, "ground_state": {"method": "r²SCAN", "program": "dft", "energy_above_hull_meV_per_atom": 84, "magnetic_order": "none"}, "notes_on_the_results": {"notes": ["The free electrons' plasma energy is 3.85 eV (3.7 across c and 4.1 along c). The mean ε₁ first rises through zero at 0.43 eV, but with an ε₂ of 56 that is too damped to count as a plasmon. The lowest zero that is sharp, or has little loss, is the plasmon at 12.05 eV. By axis, the lowest plasmons are: none under 8 eV (a zero at 0.42 eV is too damped) across c and 7.61 eV (a zero at 0.46 eV is too damped) along c.", "Up to 8 eV, the mean ε₂ of the transitions between bands has a local peak of 97 at 0.8 eV. It is already over 1 at 0.3 eV, the lowest energy that is looked at, so no onset is given. A clear window, in which it stays under 1 just above the plasmon, is looked for only where the plasmon lies under 5 eV.", "At 633 nm, depending on the polarisation, it reflects 67% across c and 76% along c, a contrast of 8 points by the unrounded values.", "The absorption of a small sphere of it in water has no strong, clear peak between 0.5 and 5 eV, but rises to 87 μm² per μm³ by 5 eV. The sphere's plasmon needs ε₁ near −3.5 and a small ε₂.", "From 7.23 eV to 7.61 eV, ε₁ is negative for one polarisation and positive for another, and that is the widest of several such stretches. But to count as hyperbolic it has to be larger in size than ε₂ in both, and no such range is 0.05 eV wide. Within that stretch it comes nearest at 7.45 eV, where ε is 0.41 + 2.8i across c and −0.23 + 1.6i along c."]}, "run_times": {"this_property": ["r²SCAN single point with independent-particle optics (6 atoms, 704 k-points, 95 bands, k·p interpolation between the k-points): 69 s on 4 vCPUs (Intel Xeon)."]}}